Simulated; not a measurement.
{"formula": "Ac(CN2)F", "space_group": "Cmcm", "property": "relaxed structure and formation energy", "method": {"name": "r²SCAN", "program": "dft", "known_error": "On compounds other than oxides and halides in our tests, it missed measured formation enthalpies by 0.06 eV per atom and volumes by 1.6% on average."}, "notes": ["A learned potential took the relaxation's first steps, and DFT finished it. No distortion of lower symmetry was looked for, except any that an order of spins or orbitals brings, so the crystal may be unstable against one.", "The values with spin–orbit coupling rest on a further run, with no atom moved. All the others leave it out.", "The hull is built from a list of measured and predicted phases of these elements, in the same method. Most of those were relaxed by a learned potential and then loosely by DFT, which in a few left the potential's cell as it was.", "The formation energy is relative to fcc Ac, graphite, N₂ molecules and F₂ molecules.", "Our list of phases has no other structure of this formula, so none was compared.", "Actinium has no stable isotope, so this crystal is radioactive.", "The gap in r²SCAN is typically 20 to 30% too narrow, by our tests."], "structure": {"cell": {"a": 4.057, "b": 8.829, "c": 8.087}, "sites": [["Ac", "4c", 0, 0.2792, 0.25], ["C", "4a", 0, 0, 0], ["N", "8f", 0, 0.13, 0.5523], ["F", "4c", 0, 0.5803, 0.25]], "relaxed_in": "r²SCAN", "before_relaxation": {"source": "a guess, made by putting other elements into another crystal's structure, and relaxing or resizing it with learned potentials", "space_group": "Cmcm", "cell": {"a": 3.939, "b": 8.953, "c": 8.163}, "sites": [["Ac", "4c", 0, 0.2738, 0.25], ["C", "4a", 0, 0, 0], ["N", "8f", 0, 0.1263, 0.5557], ["F", "4c", 0, 0.5898, 0.25]]}}, "values": {"formation_energy_eV_per_atom": -1.936, "energy_above_hull_meV_per_atom": 0, "cohesive_energy_eV_per_atom": 6.25, "band_gap_eV": 3.66, "gap_is_direct": true, "least_direct_gap_eV": 3.66, "density_g_per_cm3": 6.56, "volume_Å3_per_atom": 14.48, "magnetic_order": "none", "formation_energy_with_spin_orbit_eV_per_atom": -1.932, "band_gap_with_spin_orbit_eV": 3.65, "least_direct_gap_with_spin_orbit_eV": 3.65, "dimensions_of_bonding": 3, "is_polar": false, "nearest_neighbours_Å": {"C–N": 1.22, "Ac–F": 2.66}, "neighbours": {"Ac": "3 F (1 at 2.66 and 2 at 2.68 Å) and 6 N (4 at 2.70 and 2 at 2.78 Å) [AcF₃N₆ tricapped trigonal prism]", "C": "2 N at 1.22 Å (180° apart)", "N": "1 C at 1.22 Å and 3 Ac (2 at 2.70 and 1 at 2.78 Å)", "F": "3 Ac (1 at 2.66 and 2 at 2.68 Å)"}, "lowest_mixture_of_other_formulas": [{"formula": "Ac2(CN2)3", "space_group": "C2/m", "share_of_atoms": 0.733, "formation_energy_eV_per_atom": -0.928, "structure_is_by_analogy": true}, {"formula": "AcF3", "space_group": "P6_3cm", "share_of_atoms": 0.267, "formation_energy_eV_per_atom": -4.577, "structure_is_by_analogy": true}], "energy_above_that_mixture_meV_per_atom": -34}, "notes_on_the_results": {"notes": ["Through its 6 N and 3 F, Ac shares faces with 2 Ac, edges with 4 Ac, and corners with 4 Ac. That count leaves out C.", "The relaxed crystal is itself among the listed phases, one built by analogy with a form of LaCN₂F.", "No moments survive from a start with parallel spins.", "The band gap is direct, at the zone-boundary point k = (0, 1, 0). Here k is in the reciprocal axes of the conventional cell."]}, "run_times": {"relaxation_and_ground_state": ["The learned potential PET-MAD, first guess at the structure, which DFT may not use (10 atoms): 12 s on 4 vCPUs (Intel Xeon).", "r²SCAN single point, 3 runs (10 atoms): from 6 s (48 k-points) to 21 s (320 k-points) on 4 vCPUs, summing to 45 s.", "r²SCAN relaxation (10 atoms, 81 k-points, 9 steps): 38 s on 4 vCPUs (AMD EPYC).", "r²SCAN single point with band energies, 2 runs (10 atoms, 81 k-points): 8 s (bands at 5 k-points) and 13 s (bands at 103 k-points) on 4 vCPUs.", "r²SCAN+SOC single point with band energies (10 atoms, 48 k-points, bands at 10 k-points): 40 s on 4 vCPUs (AMD EPYC).", "Together these used 10 vCPU-minutes."]}}